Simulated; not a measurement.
{"formula": "Ca2Ni4AlGe3", "space_group": "P-4m2", "property": "optical response and colour of a metal", "method": {"name": "r²SCAN", "program": "dft", "known_error": "In our tests on 21 metals, its reflectance near 633 nm missed the measured one by 4 percentage points in the median, but by 19 to 28 in copper, TiN and AuAl₂, and in an earlier test by 38 in VN."}, "notes": ["The spectrum is that of independent particles, without local fields or spin–orbit coupling. The free electrons' damping isn't calculated, but taken as 0.1 eV. The transitions between bands are smeared by 0.1 eV, and their lifetimes, which would smooth peaks and dips, are left out.", "A reflectance is a flat surface's at normal incidence, and the colour is that of its mirror reflection in daylight. They and ε are means over polarisations. The film is free-standing and has that mean ε, and the sunlight is AM1.5G. The sphere is far smaller than the wavelength, and a value for a range is a mean over photon energy.", "The lowest plasmon is taken as the first energy at which ε₁ rises through zero with an ε₂ under 2, or under 5 if that zero is sharp. The strongest peak of energy loss can lie far higher. Over 8 eV ε₁ often grazes zero, so the plasmon can be many eV wide, and another zero could have counted. Its energy hasn't been tested against measurement."], "values": {"unscreened_plasma_energy_of_free_electrons_eV": 4.67, "least_unscreened_plasma_energy_over_polarisations_eV": 3.82, "polarisation_of_plasmon_and_onset": "across c", "lowest_plasmon_eV": 15.65, "interband_onset_eV": null, "reflectance_percent": {"450 nm": 48, "550 nm": 57, "633 nm": 58, "650 nm": 59}, "permittivity_at_633_nm": {"ε1": -5.9, "ε2": 12}, "interband_ε2": {"0.5 eV": 93, "0.75 eV": 45, "1 eV": 27, "1.25 eV": 20, "1.5 eV": 14, "2 eV": 12, "3 eV": 7.3, "5 eV": 6.8}, "plasmonic_quality_−ε1/ε2_at_633_nm": 0.49, "colour_CIELAB": {"L*": 80, "a*": -2, "b*": 8, "C*": 9}, "sunlight_absorbed_by_an_opaque_piece_percent": 35, "daylight_through_a_10_nm_film_percent": 36, "width_of_hyperbolic_range_eV": 0.0, "absorption_of_a_small_sphere_in_water_um2_per_um3": {"400 to 700 nm": 28, "700 to 1350 nm": 5.9}, "mean_interband_ε2_from_800_to_2500_nm": 36}, "structure": {"cell": {"a": 4.029, "c": 9.921}, "sites": [["Ca", "2g", 0, 0.5, 0.2463], ["Ni", "1a", 0, 0, 0], ["Ni", "1b", 0.5, 0.5, 0], ["Ni", "2g", 0, 0.5, 0.6345], ["Al", "1c", 0.5, 0.5, 0.5], ["Ge", "1d", 0, 0, 0.5], ["Ge", "2g", 0, 0.5, 0.8743]], "relaxed_in": "r²SCAN", "starting_structure": "a calculated one from the Alexandria database"}, "ground_state": {"method": "r²SCAN", "program": "dft", "energy_above_hull_meV_per_atom": 50, "magnetic_order": "none"}, "notes_on_the_results": {"notes": ["The free electrons' plasma energy is 4.67 eV (5.0 across c and 3.8 along c). The plasmon is given for light polarised across c, where the crystal conducts best. That polarisation's ε₁ first rises through zero at 3.86 eV, but with an ε₂ of 6.0 that is too damped to count as a plasmon. The lowest zero that is sharp, or has little loss, is the plasmon at 15.65 eV.", "For light polarised across c, the ε₂ of the transitions between bands is already over 1 at 0.3 eV, the lowest energy that is looked at, so no onset is given. A clear window, in which it stays under 1 just above the plasmon, is looked for only where the plasmon lies under 5 eV.", "At 633 nm, by axis, ε is −3.7 + 13i across c and −10 + 10i along c. Depending on the polarisation, it reflects 53% across c and 68% along c, a contrast of 15 points.", "The absorption of a small sphere of it in water has no strong, clear peak between 0.5 and 5 eV, but rises to 59 μm² per μm³ by 5 eV. The sphere's plasmon needs ε₁ near −3.5 and a small ε₂.", "From 4.17 eV to 5.62 eV, ε₁ is negative for one polarisation and positive for another, and that is the widest of several such stretches. But to count as hyperbolic it has to be larger in size than ε₂ in both, and no such range is 0.05 eV wide. Within that stretch it comes nearest at 5.03 eV, where ε is 0.73 + 6.7i across c and −0.76 + 7.0i along c."]}, "run_times": {"this_property": ["r²SCAN single point with independent-particle optics (10 atoms, 384 k-points, 192-point k-mesh for the optics, 152 bands, k·p interpolation between the k-points): 1.9 min on 4 vCPUs (AMD EPYC)."]}}